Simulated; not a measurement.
{"formula": "LaFeSi2", "space_group": "Cmcm", "property": "electron–phonon coupling and superconductivity", "method": {"name": "An attempt at harmonic phonons and their coupling to the electrons by linear response in r²SCAN, without spin–orbit coupling, and then at the isotropic Eliashberg equations, with an assumed μ* of 0.13, the conventional value (arXiv:cond-mat/9604124), which we take at the phonons' root mean square energy", "program": "dft", "known_error": "In our tests on 39 superconductors it gave 0.3 to 5.5 times the measured transition temperature, and typically 1.3 times, on 20 its λ was typically 1.5 times the value inferred from experiment, and a few metals that hardly superconduct, or don't, got transitions of up to 12 K."}, "notes": ["The DFT code relaxed the crystal again in r²SCAN, where its volume is 3.0% smaller and its atoms move by up to 0.14 Å. Linear response gave its harmonic phonons and their coupling to the electrons, on a mesh that stands for a supercell 12 Å wide. The electrons' smearing of 0.4 eV, with which the phonons were calculated, can hide a weak charge-density wave. For the sums over the Fermi surface, the phonons and their coupling were interpolated onto a much denser mesh.", "The remaining notes are on the crystal's structure and ground state.", "r²SCAN puts the magnetic metals Cr, Fe and Co too low in energy beside many of their compounds, so one that has been made can seem unstable, most of all where that element is among its competing phases.", "r²SCAN can give a metal moments that are too large, or that the real one lacks, and can choose the wrong order."], "caution": "Some of these results are doubtful; see the notes after them.", "structure": {"cell": {"a": 4.224, "b": 17.22, "c": 4.091}, "sites": [["La", "4c", 0, 0.1051, 0.25], ["Fe", "4c", 0, 0.7498, 0.25], ["Si", "4c", 0, 0.3158, 0.25], ["Si", "4c", 0, 0.4632, 0.25]], "relaxed_in": "r²SCAN", "starting_structure": "a calculated one from the Materials Project"}, "values": {"electron_phonon_coupling_lambda": null, "superconducting_temperature_K": null}, "ground_state": {"method": "r²SCAN", "program": "dft", "energy_above_hull_meV_per_atom": 3, "magnetic_order": "antiferromagnetic"}, "notes_on_the_results": {"notes": ["No value is given. The ground state has moments, which a run in PBEsol didn't keep, and this calculation is of the crystal without them.", "The run's numbers follow all the same. They may be far off.", "Coupling: λ = 0.24, with 0.44 states per eV per atom at r²SCAN's Fermi level. The phonons that couple have a logarithmic mean of 22.9 meV and a root mean square of 27.8 meV, so λ⟨ω²⟩ = 189 meV². That product goes inversely as the mass of the atoms that move, so it weighs light atoms most, and compares the strength of scattering only between crystals of like masses. The highest phonon is 52.9 meV.", "Phonons under 24.0 meV give half of λ. By wavevector, the 45% of the zone that couples most strongly gives half. The three lowest of the 24 branches give 16%. By the atoms that move, La gives 0.07, Fe gives 0.07 and Si gives 0.11.", "Transition: the isotropic Eliashberg equations give none down to 0.1 K with an assumed repulsion of μ* = 0.13, or even 0.10.", "The coupling makes the electrons 1 + λ = 1.24 times as heavy, and with that their heat capacity over the temperature is γ = 5.13 mJ/(mol K²) per formula unit. The bands alone give a plasma energy of E = 3.0 eV and a Fermi speed of v = 0.38 × 10⁶ m/s, in the mean over directions. With no isotropic transition, no gap, penetration depth or coherence length is given.", "With an eighth of the points on the mesh for the Fermi surface, λ comes out within 1%. The full mesh's density of states is within 3% of the converged one. The phonons' own mesh wasn't refined. The phonons were calculated directly at none of the wavevectors that would double the primitive cell, so an instability there could be missed.", "The remaining notes are on the crystal's structure and ground state.", "In its magnetic order, a distortion strains the crystal by up to 0.8%, which is averaged out in the structure that is given."]}, "run_times": {"this_property": ["r²SCAN single point, 2 runs (8 atoms): 5 s (64 k-points) and 19 s (576 k-points) on 4 vCPUs (AMD EPYC).", "r²SCAN relaxation (8 atoms, 270 k-points, 6 steps): 12 s on 16 vCPUs (Intel Xeon).", "r²SCAN DFPT electron–phonon coupling with its ground state, Boltzmann resistivity and Eliashberg equations (8 atoms, 405 k-points, 15-point q-mesh, 7,680-point fine k- and q-mesh): 25 min on 60 vCPUs (Intel Xeon).", "Together these used 25 vCPU-hours."]}}